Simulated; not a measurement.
{"film": "TiSi2", "face": "C54-TiSi₂(131)", "precursor": "Ti(C6H6)2", "co_reactants": ["SiH2Cl2"], "abbreviations": {"C6H6": "benzene, C6H6"}, "about": "A calculated cycle of thermal atomic layer deposition (ALD), in growth on one face of the film itself, so it says nothing of nucleation on another material. Its values are calculated, and use a measurement only where they say so. The precursor and the process may never have been tried, and volatility wasn't calculated. * marks an adsorbed species, (g) a gas and (s) a solid. Formulas show which atoms are joined, and no multiple bonds.", "caveat": "In rev-vdW-DF2's tests of this slab with Cl, CO and an adatom, a finer k-mesh than the energies' moved an energy of adsorption by up to 0.01 eV (0.8%), a wider cell (where the site was the same) by 0.008 eV (0.5%), and more held layers by 0.01 eV (0.7%), where the percentages are of those energies' mean size. By rev-vdW-DF2's static energies this ending would take up more Si even at the film's Si-poor limit, so a lone fragment here binds to a face that would probably be partly covered. The film is taken to be this form of the crystal, though it may grow in another, or be amorphous.", "series": ["Thermal ALD on C54-TiSi₂(131) with SiH2Cl2, in which the metal's precursor changes", "Thermal ALD on C54-TiSi₂(131) from Ti(C6H6)2, in which the co-reactant changes", "Thermal ALD from Ti(C6H6)2 and SiH2Cl2, in which the film or its face changes"], "conditions": "Ti(C6H6)2 at 10 Pa for 2 s, then SiH2Cl2 at 100 Pa for 10 s, each followed by 5 s in vacuum.", "method": {"slab": "The slab was cut from the crystal at rev-vdW-DF2's lattice (a = 4.805, b = 8.267, c = 8.541 Å), and is 7.5 Å thick, with its lowest 50% of atoms held and Si and Ti outermost. In rev-vdW-DF2 its surface energy is 10% above that of the lowest face that was tried, (111), at chemical potentials midway between those of the film's equilibria with its two neighbouring solids.", "dft": "Plane-wave PAW DFT in our DFT code. Each adsorbed fragment and each step was calculated alone on a slab about 11 to 14 Å wide. Learned potentials proposed poses and paths, and rev-vdW-DF2 gave the structures and the adsorbates' harmonic vibrations. r²SCAN+rVV10, optB88-vdW and RPBE are single points on those. optB88-vdW is close kin to rev-vdW-DF2, so their agreement shows little. RPBE has no dispersion, and can leave a molecule unbound on those structures, which acts as a false barrier to its landing, so its kinetics means little for bulky precursors.", "network": "The steps were listed by rule: the loss of each ligand, the scissions of small fragments, chosen transfers of H and of ligands, and the ways to volatile products. A step outside that list may be faster. A metal complex or silane that any of our cycles doses is taken only in the pose in which it lands, even where a step makes it on the face. Some have a form that is lower by 0.2 to about 2 eV, so such a step can be far too slow. A larger ligand breaks down only by the one or two routes that a rough search with the learned potential PET-MAD found easiest, and takes H in one order. That choice matters: for one Ru precursor, adding other cycles' carbon fragments cut the growth 7 to 600 times, and the precursor's own deposition thousands of times.", "rates": "Harmonic transition-state theory, on the adsorbates' own modes less a saddle's lowest, with those under 50 cm⁻¹ raised to that, and ideal gases with their full entropy. There's no tunnelling, and equivalent paths count once. Diffusion and a molecule's landing in its adsorbed state are assumed to have no barrier. An atom joins or leaves a solid, with no barrier, as a bare adatom. On a flat face a lone one usually lies well above the solid, so the last ligand may leave more easily at a real step or island. A metal atom can also do so with one of the face's O, as at a kink, and in a further run with one halogen. Either can give etching, which may or may not be real. Where DFT's layers of a compound film's own elements, or of Al or Zn, gather into islands, atoms also pass straight between those and the solids, which can speed etching as well as growth, though a step's values are a lone adatom's. Other atoms first have to leave theirs.", "simulation": "Our own mean-field rate equations, with 15 sites a nm² and nothing fitted to measurements, ran from the clean face for up to 100 cycles. Residues can go on building up for thousands, so even a growth that isn't marked as still changing may later fall, or stop. By-products never return, one with a metal, Si or B but no C or H leaves no faster than its vapour pressure in that functional allows (where it isn't also a reactant, and the calculated solids and 100 Pa of O2 can make it up; RPBE's is often many powers of ten above the others', and can give false etching), and the face keeps its structure. In a cycle, residues stay on top and block the face, and a solid that their chemical potentials favour is only noted. The precursor was also run by itself, on the steps that all its cycles on this face share, and once more with its metal's carbides, nitrides, oxides and phosphides free to grow and one atomic layer of the film within reach. Any carbon of its own can also become graphite, with no barrier, in a third such run, and in no other. In those three its own O, and its N except on a nitride, are crowded as its other fragments are. No other solid has a surface of its own, so the model can miss the growth of an oxide that ends a real window. The cycles ended sooner only where they repeated exactly, or were very slow to integrate. Any others are marked as still changing if their deposit varied by over 5% plus 0.005 atoms a nm² in the last 30, unless they swing. A swing's mean can depend on the time steps. The metal and each calculated compound of the film's two elements can grow, with no barrier to nucleation or to mixing, though a bare metal atom reaches a compound only through its pure solid, and one atomic layer of the earlier film can react in each cycle, or in the whole of a reactant's run by itself. Many windows rest on that depth. Si or B that nothing takes up stays adsorbed, so its dose limits itself by assumption. Bare foreign adatoms that are under 1e-20 a site name no solid, unless the face also holds islands of them, or bare carbon chains.", "crowding": "A fragment's binding weakens as in DFT's layers of it, or of one with the same two or more atoms other than H, and steeply beyond the densest, which a small cell can make too sharp for a large ligand. Any other, and NH3, is raised by the layer's spreading pressure times its van der Waals footprint, and if it's volatile by at most its binding. Any attraction in DFT's layers is left out, unless single atoms gather into islands. A gas with a calculated vapour pressure counts as volatile above 1e-4 Pa, a sharp switch that can itself start or stop the growth. Only this cycle's own layers lend their curves, so another cycle on this face may crowd the same fragment differently. A molecule that may lie on top of the layer takes almost no room, so one that evaporates slowly can pile up past a layer. A metal complex's saddle is raised as its reactants are, and any other by the mean of its two sides. There are no hydrogen bonds between unlike species, so NH3 and H2O are hindered too much. In 5678 of our rev-vdW-DF2 calculations of a fragment or a saddle in a layer of another, made after this rule was chosen, the mean rise was 0.52 eV, and 0.80 eV by this rule, whose mean error was 0.50 eV (77% of the rises' mean size). 40% of those layers were of O, CO, Cl or F, and 75% on pure metals. A full layer can jam, since a step's products need their whole size in it, which can give a false lack of growth. Growth can be very sensitive to those sizes: making one residue 7% smaller cut one cycle's a hundredfold, and giving fragments that differ only in H their own sizes, in place of one, moved some onsets by over 200 K, in several functionals alike. The model also assumes that H crowds only H, that bare metal atoms crowd only each other, that a co-reactant's own O, N, halogen, Si, B, Al or Zn species crowd only each other (but for O beside a halide or oxide precursor), and that all the rest crowd each other. In DFT's layers those groups do crowd each other. The assumption stands in for a real layer's defects and for reactions on top of it, so the groups' amounts can add up to more than a real face holds. One further run has a single group. Where a layer was calculated in two cells, and its lone fragment binds more strongly in the wider one than in the narrower, that gain is left out, as is any smaller repulsion."}, "checks_against_measurements": ["This model missed our pass mark against published processes (70% of each outcome right, and temperatures within 50 K, better than guessing their median and 75% in order). So did an earlier version, whose cases guided its changes. It ran at its own doses, on flat faces, and is fitted to no case, but wasn't built blind to any. Growth counted, self-limited or not, at any temperature that the paper tried, unless one foreign solid stayed favoured. The figures are rev-vdW-DF2's. Its new cases are too few for a pass. Of 6 processes that grew the metal, it grew it in 3, but all of those are just old cases with one more dose. In 6 that grew an oxide or a nitride, it grew no metal, but nothing else either. For 7 precursors, its temperatures of decomposition were a mean 219 K from the published ones (42% of the absolute temperature; +162 K with its sign), or 120 K (23%; +40 K) if their carbon can become graphite, against 85 K for guessing their median. Many of the published ones are only upper bounds, and one is disputed. On the old cases, which are no test of the changes, it grew the metal in 19 of the 24 that did (RPBE in 4, and rev-vdW-DF2 in 2 if every adsorbate crowds every other), and wrongly in 3 of the 11 that didn't. It was off by 78 K (16%; +58 K) in 18 lowest reported temperatures of growth, against 47 K for guessing, and by 267 K (50%; +255 K) in 8 of decomposition, or 126 K (24%; +37 K) with graphite, against 86 K. Temperatures outside 50 to 650 °C count as those ends, and without graphite 9 of the 15 precursors didn't decompose below 650 °C. Most of the processes that grew the metal burn the ligands of Ru, Rh or Ir, and none confirms the model's growth from a chloride, or of a silicide or an aluminide.", "The model also missed our pass mark on published processes for Co, Cu, Ni, Pt, W and four nitrides, with no silicide or aluminide among them. They were listed beforehand, but the model was then changed after runs on closely related cycles, and a few weren't calculated. In rev-vdW-DF2 it grew the metal in 13 of 15 that did (7 if every adsorbate crowds every other, and 4 in RPBE), though two of those were only a Cu precursor's own decomposition. The count stayed at 13 until more of nitrogen's steps were added, which made it 14, but that came after these results had been seen, so the gain is no test. It grew the metal in just 2 of 12 more that had been set aside as poorer tests. It grew a conducting nitride in 2 of 10 that did, and only from 450 °C. Of 28 that gave an oxide, another nitride or nothing, it wrongly grew the conductor in 11 (4 with that crowding), and nothing in 14. With O₂ or O₃ as the only co-reactant, all 12 processes of Co, Cu, Ni and W really gave oxides, but it gave the metal in 7. It was off by a mean 122 K (23% of the absolute temperature; +89 K with its sign) in 11 lowest reported temperatures of growth, most of all on the nitrides, against 79 K for guessing their median. In 11 temperatures of decomposition, many only bounds and none on Cu or Ni, it was off by 264 K (51%; +264 K), or 135 K (26%; +84 K) with graphite, against 66 K. Those figures count as 650 °C the 2 that didn't grow below that, and the 7 that didn't decompose (1 with graphite).", "Against the tabulated enthalpies of 26 whole reactions of 12 precursors (halides, carbonyls and RuO₄), for each molecule of precursor, the mean absolute error was 1.57 eV (47% of the mean size) in rev-vdW-DF2, 1.59 (47%) in r²SCAN+rVV10, 1.94 (57%) in optB88-vdW and 1.76 (52%) in RPBE. Every one was too far uphill in every method, so the methods' spread doesn't show this error. VASP repeated three of them in all but RPBE, and was a further 0.05 to 0.36 eV uphill (2% to 13% of the error). In rev-vdW-DF2, 93 differences between them of over 0.3 eV (5.1 on average) were 15% off, and 95% had the right sign. So rev-vdW-DF2 missed our pass mark (0.5 eV and 15%). For 3 that burn two precursors' ligands, the mean absolute error was 5.53 eV (8.9% of the mean size) in rev-vdW-DF2, 4.46 (7.1%) in r²SCAN+rVV10, 5.67 (9.1%) in optB88-vdW and 4.88 (7.8%) in RPBE. So rev-vdW-DF2 missed our pass mark (the same).", "Against 15 barriers of small molecules on Ru, Rh, Ir and NiAl, derived from measurements (three are those of functionals that match molecular beams, one of them RPBE), the mean absolute error was 0.41 eV (46% of the mean size) in rev-vdW-DF2, 0.50 (55%) in r²SCAN+rVV10, 0.35 (39%) in optB88-vdW and 0.16 (18%) in RPBE. On average rev-vdW-DF2 put the 7 from the gas 0.56 eV (77%) too low, the 5 splittings on the surface 0.29 eV (31%) too low and the 3 recombinations 0.28 eV (22%) too high. In rev-vdW-DF2, 29 differences between them of over 0.2 eV (0.87 on average) were 58% off, and 86% had the right sign. So rev-vdW-DF2 missed our pass mark (0.2 eV and 25%, with differences under 50% off and 85% right in sign). RPBE met it. Trends between faces are barely tested. No measured case had a halogen, a precursor or a large ligand, or was on Mo or a silicide.", "Against 9 binding energies of H, O and small molecules on Ru, Rh and Ir, derived from measurements, the mean absolute error was 0.33 eV (29% of the mean size) in rev-vdW-DF2, 0.49 (43%) in r²SCAN+rVV10, 0.33 (29%) in optB88-vdW and 0.29 (25%) in RPBE. In rev-vdW-DF2, all of them were too strong. RPBE's error is mostly that of NH₃ and two alkanes, which it binds too weakly or not at all. In rev-vdW-DF2, 7 differences between them of over 0.2 eV (0.61 on average) were 25% off, and 100% had the right sign. So rev-vdW-DF2 missed our pass mark (0.2 eV and 25%, with differences under 50% off and 85% right in sign). Trends between faces are barely tested. No measured case had a halogen, a precursor or a large ligand, or was on Mo or a compound."], "this_network": {"fragments": 69, "steps": {"with a saddle": 82, "with no saddle on their lowest proposed path": 1, "with an estimated top": 1, "dropped, since a fragment of theirs falls apart by itself": 2, "left out for want of a value": 1}, "layers": 13, "left_out": ["SiCl* + H* → HCl* + Si*"]}, "how_steps_are_given": "Each functional's list is the reaction energy and the barrier (electronic, in eV), and log10 of the rate constant per second at 200, 300 and 400 °C. All are for the bare face, and count from reactants that lie apart, so crowding changes them. A rate is the constant times each reactant's coverage, and a landing's is for one site at its dose's pressure. The bonds and the prefactor are rev-vdW-DF2's, and the prefactor goes with the electronic barrier at 300 °C. The lists of fastest steps rank only scissions, chosen transfers and desorption, and not additions or most other reverse steps, which may be faster.", "cycle": {"simulation": "rev-vdW-DF2's at 400 °C", "outcome": "no growth of TiSi2, with solid SiC favoured", "route": "A closed route for one unit of film, which doesn't run at any useful rate. It's pieced together from the commonest steps in any of that simulation's cycles, with a preference for taking up a co-reactant and for ordinary by-products.", "net": {"reaction": "Ti(C6H6)2(g) + 2 SiH2Cl2(g) → TiSi2(s) + 2 C6H6(g) + 4 HCl(g)", "electronic energy, and free energy at 200, 300 and 400 °C with each gas at 1 bar, in eV": {"rev-vdW-DF2": [1.22, -0.58, -0.94, -1.31], "r²SCAN+rVV10": [1.52, -0.28, -0.65, -1.01], "optB88-vdW": [1.64, -0.16, -0.52, -0.88], "RPBE": [0.83, -0.96, -1.33, -1.69]}, "agreement": "The functionals agree on the sign at 300 °C, where they differ by up to 0.81 eV, or 94% of its mean size.", "by_other_methods": {"about": "Enthalpy at 298 K, partly from measurement. The gases and the solid's free atoms are in each method, in Gaussians, with rev-vdW-DF2's vibrations. The atoms condense by their elements' measured enthalpies of sublimation (CRC Handbook, 2000), and a compound forms from its elements in rev-vdW-DF2. It has no spin–orbit coupling, whose lowering of a heavy atom would put deposition further downhill. No rate or simulation uses it. Against the tabulated enthalpies of 12 reductions of gaseous halides and oxides by H₂, the mean absolute error was 0.46 eV (20% of the mean size) in ωB97M-V, 0.55 (23%) in ωB97M(2) and 0.35 (15%) in CCSD(T). So ωB97M-V missed our pass mark (0.5 eV and 15%). On the 26 reactions by which the slabs' methods were checked, the mean absolute error was 0.72 eV (21% of the mean size) in ωB97M-V, 0.85 (25%) in ωB97M(2) and 0.32 (9.4%) in CCSD(T). On the 3 that burn ligands, the mean absolute error was 1.68 eV (2.7% of the mean size) in ωB97M-V, 1.68 (2.7%) in ωB97M(2) and 0.32 (2.1%) in CCSD(T) (on the 1 that gave a value). No scored case had Rh or Ir.", "enthalpy_at_25_°C_eV": {"CCSD(T)": 1.09, "ωB97M-V": 0.39, "ωB97M(2)": 1.05}}}, "doses": [{"dose": "Ti(C6H6)2", "sum": "Ti(C6H6)2(g) + 2 Si* → TiSi2(s) + 2 C6H6(g)", "steps": [{"step": "Ti(C6H6)2(g) → Ti(C6H6)2*", "rev-vdW-DF2": [-1.41, 0.0, 3.8, 3.7, 3.7], "r²SCAN+rVV10": [-1.49, 0.0, 3.8, 3.7, 3.7], "optB88-vdW": [-1.49, 0.0, 3.8, 3.7, 3.7], "RPBE": [-0.2, 0.0, 1.4, 1.3, 1.2]}, {"step": "Ti(C6H6)2* → Ti(C6H6)* + C6H6*", "times": "2", "rev-vdW-DF2": [-2.03, 0.56, 6.2, 7.1, 7.8], "r²SCAN+rVV10": [-2.06, 0.59, 5.9, 6.9, 7.6], "optB88-vdW": [-1.97, 0.55, 6.3, 7.2, 7.9], "RPBE": [-1.34, 1.08, 0.6, 2.6, 3.9], "bonds_at_the_saddle": "Ti–C 2.32 Å", "log10_prefactor": 12.0}, {"step": "Ti(C6H6)* → Ti(cyclo[CCHCHCHCHCH])* + H*", "rev-vdW-DF2": [0.29, 0.98, 3.7, 5.3, 6.5], "r²SCAN+rVV10": [0.31, 0.98, 3.7, 5.3, 6.4], "optB88-vdW": [0.42, 1.0, 3.5, 5.1, 6.3], "RPBE": [0.64, 1.06, 2.8, 4.6, 5.8], "bonds_at_the_saddle": "C–H 1.75 Å", "log10_prefactor": 13.9}, {"step": "Ti(cyclo[CCHCHCHCHCH])* → Ti* + cyclo[CCHCHCHCHCH]*", "rev-vdW-DF2": [0.74, 1.7, -4.6, -1.5, 0.7], "r²SCAN+rVV10": [0.84, 1.79, -5.6, -2.3, 0.1], "optB88-vdW": [0.66, 1.59, -3.4, -0.5, 1.6], "RPBE": [0.83, 1.79, -5.6, -2.3, 0.0], "bonds_at_the_saddle": "Ti–C 2.29 Å", "log10_prefactor": 13.5}, {"step": "Ti(C6H6)* + cyclo[CCHCHCHCHCH]* → Ti(cyclo[CCHCHCHCHCH])(C6H6)*", "rev-vdW-DF2": [0.38, 1.14, 2.0, 4.1, 5.6], "r²SCAN+rVV10": [0.36, 1.19, 1.4, 3.7, 5.2], "optB88-vdW": [0.24, 1.04, 3.1, 5.0, 6.4], "RPBE": [0.13, 0.82, 5.4, 6.9, 8.0], "bonds_at_the_saddle": "Ti–C 3.13 Å", "log10_prefactor": 14.1}, {"step": "Ti(cyclo[CCHCHCHCHCH])(C6H6)* + H* → Ti(C6H6)2*", "rev-vdW-DF2": [1.54, 2.09, -9.9, -6.1, -3.4], "r²SCAN+rVV10": [1.58, 2.18, -10.9, -6.9, -4.1], "optB88-vdW": [1.58, 2.17, -10.7, -6.8, -4.0], "RPBE": [0.92, 2.03, -9.3, -5.6, -3.0], "bonds_at_the_saddle": "C–H 1.69 Å", "log10_prefactor": 12.3}, {"step": "C6H6* → C6H6(g)", "times": "2", "rev-vdW-DF2": [1.46, 1.46, 2.0, 4.5, 6.3], "r²SCAN+rVV10": [1.47, 1.47, 1.9, 4.4, 6.2], "optB88-vdW": [1.42, 1.42, 2.4, 4.9, 6.6], "RPBE": [0.1, 0.1, 13.0, 13.1, 13.1], "log10_prefactor": 17.4}, {"step": "Ti* → Ti(s)", "reaction_energy_eV": {"rev-vdW-DF2": -0.28, "r²SCAN+rVV10": -0.21, "optB88-vdW": -0.27, "RPBE": -0.27}}, {"step": "1/2 Ti(s) + Si* → 1/2 TiSi2(s)", "times": "2", "reaction_energy_eV": {"rev-vdW-DF2": -0.21, "r²SCAN+rVV10": -0.22, "optB88-vdW": -0.13, "RPBE": -0.18}}]}, {"dose": "SiH2Cl2", "sum": "2 SiH2Cl2(g) → 4 HCl(g) + 2 Si*", "steps": [{"step": "SiH2Cl2(g) → SiH2Cl2*", "times": "2", "rev-vdW-DF2": [-1.65, 0.0, 4.9, 4.9, 4.8], "r²SCAN+rVV10": [-1.66, 0.0, 4.9, 4.9, 4.8], "optB88-vdW": [-1.58, 0.0, 4.9, 4.9, 4.8], "RPBE": [-0.65, 0.0, 4.9, 4.9, 4.8]}, {"step": "SiH2Cl2* → SiHCl2* + H*", "times": "2", "rev-vdW-DF2": [-0.55, 0.0, 12.5, 12.4, 12.4], "r²SCAN+rVV10": [-0.48, 0.0, 12.5, 12.5, 12.5], "optB88-vdW": [-0.56, 0.0, 12.4, 12.4, 12.4], "RPBE": [-0.4, 0.0, 12.5, 12.5, 12.4], "bonds_at_the_saddle": "Si–H 1.81 Å", "log10_prefactor": 12.4}, {"step": "SiHCl2* → SiHCl* + Cl*", "times": "2", "note": "Its lowest proposed path had no saddle. Any further barrier is the height of a pose on that path over the lowest one.", "rev-vdW-DF2": [-0.87, 0.0, 12.9, 12.7, 12.6], "r²SCAN+rVV10": [-1.06, 0.0, 13.0, 13.1, 13.1], "optB88-vdW": [-0.85, 0.0, 12.4, 12.4, 12.3], "RPBE": [-0.94, 0.0, 13.0, 13.1, 13.1], "log10_prefactor": 12.7}, {"step": "SiHCl* → SiCl* + H*", "times": "2", "note": "In DFT further bonds parted beyond its top.", "rev-vdW-DF2": [0.33, 0.37, 9.5, 10.2, 10.6], "r²SCAN+rVV10": [0.37, 0.49, 8.3, 9.2, 9.8], "optB88-vdW": [0.33, 0.38, 9.4, 10.1, 10.5], "RPBE": [0.2, 0.4, 9.2, 9.9, 10.4], "bonds_at_the_saddle": "Si–H 2.22 Å", "log10_prefactor": 13.4}, {"step": "SiCl* → Cl* + Si*", "times": "2", "rev-vdW-DF2": [-1.02, 0.01, 12.1, 12.1, 12.1], "r²SCAN+rVV10": [-0.97, 0.02, 12.0, 12.0, 12.0], "optB88-vdW": [-1.07, 0.01, 12.1, 12.1, 12.1], "RPBE": [-0.91, 0.02, 12.0, 12.0, 12.1], "bonds_at_the_saddle": "Si–Cl 2.11 Å", "log10_prefactor": 12.2}, {"step": "Cl* + H* → HCl(g)", "times": "4", "note": "No minimum was found for HCl*, whose pieces stand for it.", "rev-vdW-DF2": [2.25, 2.25, -8.7, -4.5, -1.7], "r²SCAN+rVV10": [2.33, 2.33, -9.5, -5.2, -2.3], "optB88-vdW": [2.33, 2.33, -9.5, -5.2, -2.2], "RPBE": [1.76, 1.76, -3.4, -0.2, 2.0], "log10_prefactor": 15.3}]}]}, "competing_reactions": {"fastest_steps_of_each_reactant_and_ligand": {"Ti(C6H6)2*": [{"step": "Ti(C6H6)2* → Ti(cyclo[CCHCHCHCHCH])(C6H6)* + H*", "rev-vdW-DF2": [-1.54, 0.54, 7.1, 7.9, 8.4], "r²SCAN+rVV10": [-1.58, 0.6, 6.5, 7.3, 7.9], "optB88-vdW": [-1.58, 0.59, 6.6, 7.4, 8.0], "RPBE": [-0.92, 1.11, 1.1, 2.9, 4.1], "bonds_at_the_saddle": "C–H 1.69 Å", "log10_prefactor": 12.6}, {"step": "Ti(C6H6)2* → Ti(C6H6)* + C6H6*", "values": "as above"}, {"step": "Ti(C6H6)2* → Ti(C6H6)2(g)", "rev-vdW-DF2": [1.41, 1.41, 2.4, 4.8, 6.5], "r²SCAN+rVV10": [1.49, 1.49, 1.6, 4.2, 6.0], "optB88-vdW": [1.49, 1.49, 1.6, 4.2, 5.9], "RPBE": [0.2, 0.2, 13.0, 13.1, 13.1], "log10_prefactor": 17.3}], "SiH2Cl2*": [{"step": "SiH2Cl2* → SiHCl2* + H*", "values": "as above"}, {"step": "SiH2Cl2* → SiH2Cl* + Cl*", "rev-vdW-DF2": [-1.15, 0.36, 8.8, 9.5, 10.0], "r²SCAN+rVV10": [-1.28, 0.44, 7.9, 8.8, 9.4], "optB88-vdW": [-1.16, 0.31, 9.3, 9.9, 10.3], "RPBE": [-1.25, 0.31, 9.3, 9.9, 10.3], "bonds_at_the_saddle": "Si–Cl 3.73 Å", "log10_prefactor": 12.6}, {"step": "SiH2Cl2* → SiH2Cl2(g)", "rev-vdW-DF2": [1.65, 1.65, -0.8, 2.1, 4.2], "r²SCAN+rVV10": [1.66, 1.66, -1.0, 2.0, 4.1], "optB88-vdW": [1.58, 1.58, -0.2, 2.7, 4.7], "RPBE": [0.65, 0.65, 9.7, 10.9, 11.6], "log10_prefactor": 16.6}], "C6H6*": [{"step": "C6H6* → C6H6(g)", "values": "as above"}, {"step": "C6H6* → cyclo[CCHCHCHCHCH]* + H*", "rev-vdW-DF2": [0.11, 1.37, -0.1, 2.1, 3.7], "r²SCAN+rVV10": [0.12, 1.45, -0.9, 1.5, 3.2], "optB88-vdW": [0.15, 1.47, -1.2, 1.3, 3.0], "RPBE": [0.29, 1.57, -2.2, 0.4, 2.3], "bonds_at_the_saddle": "C–H 1.67 Å", "log10_prefactor": 14.2}]}, "the_precursor_alone": {"about": "One dose and purge of the precursor on the clean face at 400 °C, in rev-vdW-DF2's simulation.", "gases_given_off_less_taken_up_per_nm2": {"H2(g)": 6.0, "Ti(C6H6)2(g)": -1.6, "C6H6(g)": 0.32, "C2H2(g)": 0.07}, "left_on_each_nm2": {"C2*": 3.3, "Si*": 3.1, "CHCHCC*": 1.9, "CCCHCHCC*": 0.35, "CCHC*": 0.11}, "one_of_its_routes": "TiSi2(s) + Ti(C6H6)2(g) → 2 TiSi(s) + 2 CCCHCHCC* + 4 H2(g)", "steps": [{"step": "Ti(C6H6)2(g) → Ti(C6H6)2*", "values": "as above"}, {"step": "Ti(C6H6)2* → Ti(cyclo[CCHCHCHCHCH])(C6H6)* + H*", "values": "as above"}, {"step": "Ti(cyclo[CCHCHCHCHCH])(C6H6)* → Ti(C6H6)* + cyclo[CCHCHCHCHCH]*", "rev-vdW-DF2": [-0.38, 0.76, 4.7, 6.1, 7.1], "r²SCAN+rVV10": [-0.36, 0.83, 4.0, 5.5, 6.6], "optB88-vdW": [-0.24, 0.8, 4.3, 5.8, 6.8], "RPBE": [-0.13, 0.69, 5.4, 6.7, 7.6], "bonds_at_the_saddle": "Ti–C 3.13 Å", "log10_prefactor": 12.8}, {"step": "Ti(C6H6)* → Ti(cyclo[CCHCHCHCHCH])* + H*", "values": "as above"}, {"step": "Ti(cyclo[CCHCHCHCHCH])* → Ti* + cyclo[CCHCHCHCHCH]*", "values": "as above"}, {"step": "cyclo[CCHCHCHCHCH]* → cyclo[CCCHCHCHCH]* + H*", "times": "2", "rev-vdW-DF2": [0.2, 0.87, 5.4, 6.8, 7.8], "r²SCAN+rVV10": [0.16, 0.9, 5.1, 6.5, 7.5], "optB88-vdW": [0.18, 0.95, 4.6, 6.1, 7.1], "RPBE": [0.31, 1.02, 3.9, 5.5, 6.7], "bonds_at_the_saddle": "C–H 1.62 Å", "log10_prefactor": 14.4}, {"step": "cyclo[CCCHCHCHCH]* → cyclo[CCCCHCHCH]* + H*", "times": "2", "rev-vdW-DF2": [0.73, 1.26, 1.4, 3.5, 5.0], "r²SCAN+rVV10": [0.75, 1.37, 0.3, 2.6, 4.2], "optB88-vdW": [0.72, 1.39, 0.0, 2.4, 4.0], "RPBE": [0.71, 1.44, -0.5, 1.9, 3.6], "bonds_at_the_saddle": "C–H 1.82 Å", "log10_prefactor": 14.6}, {"step": "cyclo[CCCCHCHCH]* → CCHCHCHCC*", "times": "2", "rev-vdW-DF2": [-0.16, 1.16, 1.1, 3.2, 4.6], "r²SCAN+rVV10": [-0.22, 1.26, 0.1, 2.3, 3.9], "optB88-vdW": [-0.13, 1.26, 0.1, 2.3, 3.9], "RPBE": [0.07, 1.43, -1.7, 0.8, 2.6], "bonds_at_the_saddle": "C–C 1.99 Å", "log10_prefactor": 13.4}, {"step": "CCHCHCHCC* → CCCHCHCC* + H*", "times": "2", "rev-vdW-DF2": [0.3, 1.45, -0.4, 2.0, 3.7], "r²SCAN+rVV10": [0.43, 1.57, -1.7, 0.9, 2.8], "optB88-vdW": [0.43, 1.52, -1.1, 1.4, 3.2], "RPBE": [0.36, 1.58, -1.7, 0.9, 2.7], "bonds_at_the_saddle": "C–H 1.55 Å", "log10_prefactor": 14.8}, {"step": "2 H* → H2*", "times": "4", "rev-vdW-DF2": [0.09, 0.53, 7.7, 8.7, 9.4], "r²SCAN+rVV10": [0.08, 0.51, 8.0, 8.9, 9.5], "optB88-vdW": [0.07, 0.58, 7.2, 8.2, 9.0], "RPBE": [0.02, 0.5, 8.0, 8.9, 9.6], "bonds_at_the_saddle": "H–H 1.12 Å", "log10_prefactor": 13.3}, {"step": "H2* → H2(g)", "times": "4", "rev-vdW-DF2": [0.39, 0.39, 10.4, 10.9, 11.3], "r²SCAN+rVV10": [0.43, 0.43, 9.9, 10.5, 11.0], "optB88-vdW": [0.38, 0.38, 10.4, 11.0, 11.3], "RPBE": [0.17, 0.17, 12.7, 12.8, 12.9], "log10_prefactor": 14.3}, {"step": "Ti* → Ti(s)", "values": "as above"}, {"step": "TiSi2(s) → TiSi(s) + Si*", "times": "2", "reaction_energy_eV": {"rev-vdW-DF2": -0.51, "r²SCAN+rVV10": -0.6, "optB88-vdW": -0.61, "RPBE": -0.53}}, {"step": "1/2 Ti(s) + Si* → 1/2 TiSi2(s)", "times": "2", "values": "as above"}]}, "by_thermodynamics": {"about": "Each reactant's most favourable overall reaction by itself or with the film, whatever its rate, among the calculated solids and this network's gases, by rev-vdW-DF2's free energy at 300 °C.", "Ti(C6H6)2": {"reaction": "11/3 TiSi2(s) + Ti(C6H6)2(g) → 22/3 SiC(s) + 14/3 TiC(s) + 6 H2(g)", "electronic energy, and free energy at 200, 300 and 400 °C with each gas at 1 bar, in eV": {"rev-vdW-DF2": [-7.34, -10.82, -11.26, -11.71], "r²SCAN+rVV10": [-8.46, -11.94, -12.38, -12.83], "optB88-vdW": [-8.57, -12.06, -12.5, -12.94], "RPBE": [-3.39, -6.87, -7.31, -7.76]}, "agreement": "The functionals agree on the sign at 300 °C, where they differ by up to 5.19 eV, or 48% of its mean size."}, "SiH2Cl2": {"reaction": "1/2 TiSi2(s) + SiH2Cl2(g) → 2 Si(s) + 1/2 TiCl4(g) + H2(g)", "electronic energy, and free energy at 200, 300 and 400 °C with each gas at 1 bar, in eV": {"rev-vdW-DF2": [-0.24, -0.46, -0.5, -0.54], "r²SCAN+rVV10": [-0.2, -0.42, -0.46, -0.5], "optB88-vdW": [-0.43, -0.65, -0.69, -0.73], "RPBE": [-0.13, -0.35, -0.39, -0.43]}, "agreement": "The functionals agree on the sign at 300 °C, where they differ by up to 0.30 eV, or 59% of its mean size."}}, "decomposition_in_the_gas": {"method": "Single points in Gaussian bases in our DFT code, on PBE0-D3(BJ) structures, for the single steps that a search with the learned potential OrbMol-v2 found likeliest. Saddles have transition-state theory's rates, and bonds that break without one a ceiling, from rejoining at every collision. The rates are for 10 Pa of the vapour in 100 Pa of N2, and are forward ones alone, so less is lost where the products rejoin. Surfaces, chains and routes of several steps aren't counted, and can be far faster. Against 5 measured rates of silanes' and aluminium alkyls' eliminations at high pressure, the rates were off by a mean factor of 18.1 in ωB97M-V, 19.8 in PBE0-D3(BJ) and 86.0 in r²SCAN-D4. As free-energy barriers, in ωB97M-V, 8 differences between them of over 0.2 eV (0.68 on average) were 29% off, and 100% had the right sign. So ωB97M-V missed our pass mark (tenfold, with differences under 50% off and 85% right in sign). No transition metal's rate was checked, nor the slowing at low pressure. These rates aren't in the simulation.", "Ti(C6H6)2": {"fastest_at_400_°C": "Ti(C6H6)2 → Ti(C6H6) + C6H6", "doubts": ["Some of these results are doubtful; see the notes after them."], "log10 of a ceiling on the calculated channels' forward rate per second at 200, 300 and 400 °C": {"ωB97M-V": [-10.7, -5.3, -1.5], "PBE0-D3(BJ)": [-13.1, -7.3, -3.2], "r²SCAN-D4": [-14.2, -8.2, -4.0], "ωB97M(2)": [-18.5, -11.7, -7.0], "CCSD(T)": [-18.9, -12.1, -7.3]}, "notes_on_the_results": {"doubts": ["The fastest channel, Ti(C6H6)2 → Ti(C6H6) + C6H6, needs a change of spin, so its real rate may be lower by many powers of ten.", "ωB97M-V's energy of Ti(C6H6)2 → Ti(C6H6) + C6H6 is 75 kJ/mol below CCSD(T)'s 360 (both electronic), so the main value is unsure.", "The energy of Ti(C6H6)2 → Ti(C6H6) + C6H6 by ωB97M(2) lies 39 kJ/mol outside the other functionals' 286 to 318 (all electronic). Either side may be wrong."]}}, "SiH2Cl2": {"fastest_at_400_°C": "SiH2Cl2 → SiHCl + HCl", "log10 of the calculated channels' forward rate per second at 200, 300 and 400 °C": {"ωB97M-V": [-18.9, -13.3, -9.4], "PBE0-D3(BJ)": [-17.4, -12.1, -8.4], "r²SCAN-D4": [-18.2, -12.7, -8.9], "ωB97M(2)": [-19.7, -14.0, -10.0], "CCSD(T)": [-19.3, -13.6, -9.7]}}}}, "simulated_growth": {"about": "Simulated every 25 °C. Growth is the metal's atoms a nm² in the last cycle, and counts from 0.15. It's unlimited, as in chemical vapour deposition, if it's over 30 or if a dose of the precursor by itself still deposits over a quarter as much after 200 to 1,900 s of it, on the shared steps, which lack any traps or routes that this cycle's add. That deposit may then still be changing, by tenfold or more. What one reactant deposits otherwise is named at about that share, and etching is a net loss of the metal. Such rates assume an endless supply of gas. Self-limited growth needn't be saturated, since the cycle may clear the residues that stop a reactant by itself. A window is where growth is self-limited, the metal's share of the deposit is within 9 at.% of the film's, the precursor doesn't go on depositing with its residues, and no foreign solid is named. One is named only if it's favoured at the end of every dose (in unlimited growth, of the precursor's), among the elements and the incomplete set of compounds, nearly all binary, that were calculated. The face also has to hold over one atom a nm² of each of its foreign elements, even if only in whole ligands, so a solid may be favoured within a window too. Of several, the one that gains most for each of its atoms is named, though another may be more stable. All four functionals put every checked deposition from a halide, a carbonyl or RuO4 too far uphill, by about half of its enthalpy's mean size, so a lack of growth, or etching, may be false even where they agree.", "doubt": "The precursor's carbon has no sink in the model's main runs, so any that stays shuts the face, and limits the growth by assumption. A lack of deposition by the precursor alone, or a window's upper end, is therefore no sign that it's stable. In the other limit, if its carbon can also become graphite with no barrier, which may be too easy, the precursor alone first goes on depositing at 325 °C in rev-vdW-DF2. Only bare C atoms and chains become graphite, so any other fragments can jam the face, and delay that by over 100 K. Near or below the simulated amounts of Si*, DFT's layers rebuild the face or react, so their saturation is unsure, and a real face may go on reacting.", "rev-vdW-DF2": {"outcomes": {"50 °C": "no growth of TiSi2", "75 to 650 °C": "no growth of TiSi2, with solid SiC favoured"}, "°C": [100, 150, 200, 250, 300, 350, 400], "Ti in a cycle": [0, 0, 0, 0, 0, 0, 0], "Si in a cycle": [0, 0, 0, 0.005, 0, 0, 0], "Ti from the precursor alone, with no sink for its carbon": [0, 0, 0, 0.01, 0, 0, 0], "Ti from the precursor alone, if its residues can form solids, and its carbon graphite, with no barrier": [0, 0, 0, 0.011, 0.0072, 1.5, 2.9], "still_changing_in_the_last_cycle": "250 °C", "C left in broken ligands by its first dose": [12, 16, 17, 17, 17, 17, 17], "at_400_°C_where_the_cycles_give_no_growth": {"left_on_each_nm2": {"Si*": 15, "C2*": 8.1}, "most_limiting_step": "The face is still slowly filling with C, of which the doses remove less than they bring."}}, "r²SCAN+rVV10": {"outcomes": {"50 °C": "no growth of TiSi2, with solid TiCl3 favoured", "75 to 650 °C": "no growth of TiSi2, with solid SiC favoured"}, "°C": [100, 150, 200, 250, 300, 350, 400], "Ti in a cycle": [0, 0, 0, 0, 0, 0, 0], "Si in a cycle": [0, 0, 0, 0.0085, 0, 0, 0], "Ti from the precursor alone, with no sink for its carbon": [0, 0, 0, 0, 0.018, 0, 0], "Ti from the precursor alone, if its residues can form solids, and its carbon graphite, with no barrier": [0, 0, 0, 0, 0.029, 0.26, 2.5], "still_changing_in_the_last_cycle": "275 °C", "C left in broken ligands by its first dose": [12, 17, 17, 17, 17, 17, 17], "at_400_°C_where_the_cycles_give_no_growth": {"left_on_each_nm2": {"Si*": 14, "C2*": 8.1}, "most_limiting_step": "The face is still slowly filling with C, of which the doses remove less than they bring."}}, "optB88-vdW": {"outcomes": {"50 °C": "no growth of TiSi2, with solid TiCl3 favoured", "75 to 650 °C": "no growth of TiSi2, with solid SiC favoured"}, "°C": [100, 150, 200, 250, 300, 350, 400], "Ti in a cycle": [0, 0, 0.0064, 0, 0, 0, 0], "Si in a cycle": [0, 0, 0.013, 0, 0, 0, 0], "Ti from the precursor alone, with no sink for its carbon": [0, 0, 0, 0.0064, 0, 0, 0], "Ti from the precursor alone, if its residues can form solids, and its carbon graphite, with no barrier": [0, 0, 0, 0.012, 0, 1.4, 3.1], "C left in broken ligands by its first dose": [10, 12, 15, 17, 16, 16, 16], "at_400_°C_where_the_cycles_give_no_growth": {"left_on_each_nm2": {"Si*": 14, "C2*": 7.7, "CCHC*": 0.25}, "most_limiting_step": "CHC* + H* → C2H2*, in the dose and purge of SiH2Cl2. Its barrier on the bare face is 0.77 eV. Made ten times faster both ways, it raises the growth a few cycles later from 0.00014 to 0.00028, the most of 2 tried that pile up no residue. Over the last 20 of 200 more cycles the mean growth is 8.6e-05 with that haste, and 1.9e-05 without."}}, "RPBE": {"outcomes": {"50 to 650 °C": "no growth of TiSi2"}, "°C": [100, 150, 200, 250, 300, 350, 400], "Ti in a cycle": [0, 0, 0, 0, 0, 0, 0], "Si in a cycle": [0, 0, 0, 0, 0, 0, 0], "Ti from the precursor alone, with no sink for its carbon": [0, 0, 0, 0, 0, 0, 0], "Ti from the precursor alone, if its residues can form solids, and its carbon graphite, with no barrier": [0, 0, 0, 0, 0, 0, 0], "C left in broken ligands by its first dose": [0, 0, 0, 0, 0, 0, 0], "at_400_°C_where_the_cycles_give_no_growth": {"left_on_each_nm2": {"Si*": 14}, "most_limiting_step": "Ti(C6H6)2* → Ti(cyclo[CCHCHCHCHCH])(C6H6)* + H*, in the dose and purge of Ti(C6H6)2. Its barrier on the bare face is 1.11 eV. Made ten times faster both ways, it raises the growth a few cycles later from 7.8e-07 to 5.3e-06, the most of 23 tried that pile up no residue. Over the last 20 of 200 more cycles the mean growth is 5.2e-06 with that haste, and 7.8e-07 without."}}, "rev-vdW-DF2, if every adsorbate crowds every other": {"50 to 175 °C": "no growth of TiSi2", "200 to 300 °C": "no growth of TiSi2, with solid SiC favoured", "325 to 650 °C": "no growth of TiSi2"}, "rev-vdW-DF2, if a metal atom can join or leave the film with one halogen, as at a kink": {"50 °C": "no growth of TiSi2", "75 to 650 °C": "no growth of TiSi2, with solid SiC favoured"}}, "one_simulated_cycle": {"about": "Cycle 100 of rev-vdW-DF2's simulation at 400 °C, on each nm². Only the largest amounts are given.", "doses": [{"dose": "Ti(C6H6)2", "gases_given_off_less_taken_up": {}, "left_after_its_purge": {"Si*": 15, "C2*": 8.1}, "change_in_solids": {}}, {"dose": "SiH2Cl2", "gases_given_off_less_taken_up": {"SiH2Cl2(g)": -0.012, "SiCl2(g)": 0.011, "H2(g)": 0.009}, "left_after_its_purge": {"Si*": 15, "C2*": 8.1}, "change_in_solids": {}}]}, "simulated_window_up_to_400_°C": {"rev-vdW-DF2": "none", "r²SCAN+rVV10": "none", "optB88-vdW": "none", "RPBE": "none", "agreement": "No functional has one.", "rev-vdW-DF2, if every adsorbate crowds every other": "none", "rev-vdW-DF2, if the steps whose tops weren't found have no barrier": "none", "rev-vdW-DF2, if a metal atom can join or leave the film with one halogen, as at a kink": "none"}}